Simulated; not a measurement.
{"formula": "LaNiO2(O2)", "space_group": "P-1", "property": "lattice thermal conductivity", "of": {"temperature_K": 300}, "method": {"name": "the phonons' Boltzmann equation with three-phonon, four-phonon and isotope scattering but none by spins, and wave-like tunnelling between branches, on forces from r²SCAN+U", "program": "The DFT code, phono3py 4.13 and FourPhonon 1.3, with our own scripts for the force constants", "known_error": "In our test of r²SCAN near 300 K on 44 crystals that are bonded in three dimensions, it lay typically 13% above single crystals' measured values and 50% above polycrystals', and one in ten was off by a factor of 2. None of those was a metal or a magnet, or held hydrogen."}, "notes": ["The crystal is taken as perfectly ordered, and any mixing of its elements on one kind of site, as in a solid solution, would usually lower the conductivity, and greatly if their masses differ widely.", "The conductivity is a mean over directions, for the perfect lattice as it is at 0 K, whether or not that survives to this temperature.", "The force constants were fitted to the forces in 118 randomly displaced supercells, with Born charges found by perturbation theory with PBEsol+U, on the crystal as relaxed in that, with a U of 6.2 eV on Ni.", "The forces are those of the antiferromagnetic state that was calculated, at 0 K. Heat that the spins carry is left out, and so is their scattering of phonons. That scattering would lower the lattice's part, above all where the spins are disordered. In our test at 300 K, MnF₂, MnO and MnTe, and NiO and Fe₂O₃ with a U, came out at 0.7 to 1.4 times their measured conductivities, but Cr₂O₃ at 3.4 times.", "The strongest bonds set the cubic forces' share, which says little of a loosely held atom.", "The carriers' medians are weighted by the heat that each mode carries, and that of the free path needn't be the product of the other two. These medians follow whichever modes still carry the heat, so more scattering can raise them.", "Branches are counted from the lowest at each wavevector.", "The phonons' mesh has 2,025 wavevectors, and a listed mode's share of the heat is that of all its equivalent wavevectors together. The modes nearest Γ also stand for the longer waves that the mesh misses, so their shares, and those of the lowest frequencies, depend on the mesh.", "Tunnelling between branches is in the conductivity, and is left out of the shares of the heat and of the medians.", "The grains' walls are taken to scatter every phonon. The values by axis within one grain have the bulk crystal's tunnelling.", "An element's sites are numbered in the order in which the structure lists them.", "The heat capacity and the diffusivity too are the vibrations' alone.", "Wavevectors q are in the reciprocal axes of the conventional cell.", "The remaining notes are on the crystal's structure and ground state.", "In our tests on oxides, the gap in r²SCAN with a U missed measured ones by 0.5 eV on average, and was about as often too wide as too narrow.", "r²SCAN+U can choose the wrong magnetic order, or give one to a crystal that really has none."], "structure": {"cell": {"a": 3.977, "b": 4.021, "c": 5.732, "alpha": 72.42, "beta": 74.47, "gamma": 63.64}, "sites": [["La", "1a", 0, 0, 0], ["Ni", "1h", 0.5, 0.5, 0.5], ["O", "2i", 0.0032, 0.1676, 0.5211], ["O", "2i", 0.382, 0.3886, 0.8322]], "relaxed_in": "r²SCAN+U (U = 2.4 eV on Ni)", "starting_structure": "a calculated one from the Alexandria database"}, "values": {"conductivity_W_per_m_K": 7.2, "conductivity_by_axis_W_per_m_K": {"a": 7.5, "b": 7.0, "c": 5.5}, "principal_conductivities_W_per_m_K": [5.1, 6.3, 10], "isotopically_pure_conductivity_W_per_m_K": 7.2, "conductivity_in_100_nm_grains_W_per_m_K": 5.2, "conductivity_by_axis_within_one_100_nm_grain_W_per_m_K": {"a": 5.2, "b": 5.2, "c": 3.9}, "frequency_below_which_heat_is_carried_in_100_nm_grains_cm-1": {"50%": 88, "90%": 276}, "percent_of_heat_by_the_lowest_three_branches_in_100_nm_grains": 67, "lattice_thermal_diffusivity_mm2_per_s": 2.9, "isochoric_heat_capacity_MJ_per_m3_K": 2.48, "heat_carriers": {"median_free_path_nm": 20, "median_speed_km_per_s": 2.7, "median_lifetime_ps": 7.0, "percent_of_heat_capacity_that_carries_half_the_heat": 2.1}, "frequency_below_which_heat_is_carried_cm-1": {"50%": 70, "90%": 205}, "percent_of_heat_by_frequency_cm-1": {"0 to 50": 34, "50 to 100": 34, "100 to 150": 15, "150 to 200": 6, "200 to 250": 2, "250 to 300": 2, "300 to 350": 2, "over 350": 5}, "percent_of_heat_by_branch": {"1": 27, "2": 26, "3": 23, "4": 7, "5": 6, "6": 1, "7 to 18": 10}, "modes_that_carry_the_most_heat": [{"branch": 3, "at": "q = (1/15, 0, 0)", "equivalent_wavevectors": 2, "frequency_cm-1": 36, "speed_km_per_s": 5.8, "lifetime_ps": 52, "percent_of_heat": 2.3}, {"branch": 3, "at": "q = (0, 1/15, 0)", "equivalent_wavevectors": 2, "frequency_cm-1": 37, "speed_km_per_s": 6.0, "lifetime_ps": 43, "percent_of_heat": 2.0}, {"branch": 3, "at": "q = (0, 0, 1/9)", "equivalent_wavevectors": 2, "frequency_cm-1": 40, "speed_km_per_s": 6.0, "lifetime_ps": 28, "percent_of_heat": 1.5}, {"branch": 1, "at": "q = (1/15, 1/15, 0)", "equivalent_wavevectors": 2, "frequency_cm-1": 16, "speed_km_per_s": 2.5, "lifetime_ps": 180, "percent_of_heat": 1.4}, {"branch": 1, "at": "q = (0, 1/15, 0)", "equivalent_wavevectors": 2, "frequency_cm-1": 18, "speed_km_per_s": 3.1, "lifetime_ps": 110, "percent_of_heat": 1.4}, {"branch": 1, "at": "q = (1/15, 0, 0)", "equivalent_wavevectors": 2, "frequency_cm-1": 19, "speed_km_per_s": 3.2, "lifetime_ps": 100, "percent_of_heat": 1.4}, {"branch": 2, "at": "q = (1/15, 1/15, 0)", "equivalent_wavevectors": 2, "frequency_cm-1": 19, "speed_km_per_s": 2.8, "lifetime_ps": 130, "percent_of_heat": 1.3}, {"branch": 3, "at": "q = (1/15, 1/15, 0)", "equivalent_wavevectors": 2, "frequency_cm-1": 37, "speed_km_per_s": 5.2, "lifetime_ps": 32, "percent_of_heat": 1.1}], "heat_capacity_weighted_anharmonic_linewidth_percent_of_frequency": 2.5, "cubic_forces_at_classical_thermal_displacements_percent_of_harmonic": 17, "four_phonon_percent_of_heat_carrying_phonons_scattering": 7, "tunnelling_percent_of_conductivity": 3}, "ground_state": {"method": "r²SCAN+U", "program": "dft", "energy_above_hull_meV_per_atom": 169, "magnetic_order": "antiferromagnetic"}, "notes_on_the_results": {"notes": ["The direction of the lowest principal value lies 19° from the normal to a and b.", "The conductivity would be 8% higher without four-phonon scattering, and unchanged in the relaxation-time approximation.", "Our own correction for the longest sound waves, which phono3py's mesh samples poorly, gives 10% of the conductivity.", "Tunnelling isn't calculated again for the mean values without four-phonon scattering, with one isotope of each element and in grains, but is held at 0.20 W/(m K).", "By the fitted force constants, the lowest optical mode at Γ is 91 cm⁻¹, moving the atoms mostly along b, with 39% of its kinetic energy on La, 33% on Ni and 28% on O (28% on O1); and the lowest mode of the waves that double the cell, at q = (0, 0, 1/2), is 43 cm⁻¹, moving the atoms mostly along b, with 87% of its kinetic energy on La and 13% on O (12% on O2).", "A separate calculation of its harmonic spectrum, by frozen waves, found no imaginary mode at its own wavevectors."]}, "run_times": {"this_property": ["Drawing of randomly displaced supercells: 2 s on 4 vCPUs (AMD EPYC).", "r²SCAN+U single point, 122 runs (spin-polarised): from 23 s (36 atoms, 12 k-points) to 3.5 min (60 atoms, 12 k-points) on 16 vCPUs (AMD EPYC), summing to 1.9 h.", "PBEsol+U single point, 4 runs (12 atoms, spin-polarised): from 7 s (36 k-points, light settings) to 23 s (72 k-points) on 4 vCPUs (AMD EPYC), summing to 51 s.", "PBEsol+U single point, 2 runs (12 atoms, spin-polarised): 16 s (270 k-points) and 22 s (288 k-points) on 16 vCPUs (AMD EPYC).", "PBEsol+U search for the lowest filling of the orbitals, 2 runs (12 atoms, 24 k-points, spin-polarised, light settings): 13 to 39 s each on 4 vCPUs (AMD EPYC).", "PBEsol+U relaxation (12 atoms, 140 k-points, spin-polarised, 7 steps): 24 s on 16 vCPUs (AMD EPYC).", "PBEsol+U single point with band energies, 3 runs (12 atoms, 270 k-points, spin-polarised): from 12 s (bands at 15 k-points) to 27 s (bands at 446 k-points) on 16 vCPUs (AMD EPYC), summing to 56 s.", "PBEsol+U DFPT permittivity and Born charges with their ground state (12 atoms, 160 k-points, 192-point k-mesh for the field's response in a reduced basis, 576-point k-mesh for the sum of the electric susceptibility, spin-polarised): 3.7 min on 16 vCPUs (AMD EPYC).", "phono3py and FourPhonon, phonon Boltzmann transport with three-phonon scattering and randomly sampled four-phonon processes, after a fit of force constants to given forces (6 atoms, 2,025 three-phonon q-points): 8.6 min on 16 vCPUs (Intel Xeon).", "Together these used 34 vCPU-hours."]}}